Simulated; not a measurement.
{"formula": "RbUWO6", "space_group": "Imma", "property": "Bader charges", "method": {"name": "r²SCAN+U (U = 1 eV on uranium and 3 eV on W), with Bader's analysis of the density", "program": "our DFT code", "known_error": "In our tests on over 100 crystals, our DFT code's and VASP's mean charges of an element differed by 0.01 e in the median, and by about 0.3 e at most, in perchlorates, where our DFT code's match a calculation with all the electrons."}, "notes": ["A Bader charge is not an oxidation state: in a salt it's usually smaller, and in an alloy it also counts how the atoms share the space.", "Our own script averages the atoms' charges, and gives any maximum of the density on a bond between two like atoms of a non-metal or metalloid to those atoms.", "The values leave out spin–orbit coupling.", "The remaining notes are on the crystal's structure and ground state.", "The ground state's moments on uranium are the spins alone, without the orbital moments that spin–orbit coupling brings. The real moments on uranium, and their order, may be quite different, or they may vanish.", "In our tests on UO₂, CeO₂ and CeF₃, the gap in r²SCAN+U was about 1 to 3 eV too narrow (against the measured gaps in Chen and Kaltsoyannis, J. Phys. Chem. C 126, 11426, 2022; Lukens et al., Chemical Science, 2023; and Itoh et al., Journal of Luminescence, 2009).", "With spin–orbit coupling a gap in r²SCAN+U is usually too narrow, so it needn't be nearer the real one than the gap without.", "r²SCAN+U can choose the wrong magnetic order, or give one to a crystal that really has none."], "caution": "The crystal's structure or ground state is in some doubt; see the notes after the results.", "structure": {"cell": {"a": 7.42, "b": 7.786, "c": 10.797}, "sites": [["Rb", "4e", 0, 0.25, 0.6196], ["U", "4a", 0, 0, 0], ["W", "4c", 0.25, 0.25, 0.25], ["O", "4e", 0, 0.25, 0.2941], ["O", "4e", 0, 0.25, 0.9217], ["O", "16j", 0.2072, 0.0757, 0.1294]], "relaxed_in": "r²SCAN+U (U = 1 eV on uranium and 3 eV on W)", "starting_structure": "a calculated one from the Alexandria database"}, "values": {"mean_charges_e": {"Rb": 0.93, "U": 2.9, "W": 3.28, "O": -1.18}, "mean_basin_volumes_Å3": {"Rb": 31.5, "U": 15.5, "W": 8.5, "O": 16.4}}, "ground_state": {"method": "r²SCAN+U", "program": "our DFT code", "energy_above_hull_meV_per_atom": 28, "magnetic_order": "antiferromagnetic"}, "notes_on_the_results": {"notes": ["The remaining notes are on the crystal's structure and ground state.", "The ground state's band edges weren't searched for again with spin–orbit coupling, so its gap with that may be too wide."]}, "run_times": {"this_property": ["Our DFT code, r²SCAN+U single point with Bader charges (36 atoms, 64 k-points, spin-polarised): 87 s on 16 vCPUs (Intel Xeon)."]}}